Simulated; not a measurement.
{"what": "The passage of one In atom through monolayer 1H-MoS₂ with a vacancy of one Mo and three of its S neighbours (cut from the upper face).", "series": ["Metals through monolayer 1H-MoS₂ with a vacancy of one Mo and three of its S neighbours (cut from the upper face) (the metal changes)", "In through openings in monolayer 1H-MoS₂ (the opening changes)"], "method": "Plane-wave PAW DFT in our DFT code, with a smooth cutoff about 450 eV, Gaussian smearing of 0.01 eV, a dipole correction and a search for lower electronic states at each minimum and top. Structures, and every value that names no other method, are from r²SCAN+rVV10 on Γ alone, at its own lattice constant. The values of HSE06+rVV10, rev-vdW-DF2, RPBE are single points at those structures, and not their own minima or saddles. HSE06's rVV10 has our DFT code's own fitted damping. RPBE has no dispersion. Each value under energies includes the change that r²SCAN+rVV10 gave on a Γ-centred 3×3 k-mesh. The periodic cell is neutral, with one guest, and the sheet free-standing, with no substrate, metal film or field. Energies are static, with no zero-point or thermal terms, and with collinear spin and no spin–orbit coupling.", "search": "The learned potential PET-MAD-S 1.6 proposed the structures: it dropped the atom on up to ten spots of each face (or of one, where they're alike) and put it at 16 random places in the sheet, all within 2.4 Å of the defect's middle, and relaxed 9 ways through, of which 1 had its minima relaxed in DFT. The minima and tops given here were then relaxed in r²SCAN+rVV10, with every atom free and the cell fixed, the tops by a climbing elastic band. The atom was also dropped into the widest channel in r²SCAN+rVV10 itself. The path is the lowest over all those hops, which may be joined through copies by symmetry. Hops that looked far lower than the highest weren't climbed. No path was tried on which the atom stays behind in place of one of the sheet's, so a lower route may exist.", "lab_check": "The barriers are unchecked, as we found no measured one for a metal's passage through a known opening. Against related measurements, mostly on supported sheets or bulk crystals, r²SCAN+rVV10 missed two of our marks. Taking a top under the free atom's energy plus 0.3 eV as passable, it gave 4 of 5 reported outcomes (3 of them inferred with DFT's help), but not the only one that was blocked, Au at bilayer silica. For K on graphene it gave a binding 46% (0.46 eV) stronger, and a height just over 7% lower, than those on graphite, against marks of 25% and 7%. It met our marks on 6 bond lengths in graphene's holes (1.2% off on average; 4 are EXAFS fits of N-doped carbon powders) and on adatoms' sites and magnetism (5 of 6 right, but not Co's site).", "known_errors": "The search can miss a lower path or minimum. A second one, with other random starts and twice the effort, moved 5 of 58 random cases' barriers by over 0.1 eV: one down by 0.4 eV (53%), and four up by 8 to 14%. Another learned potential led DFT to a barrier over 0.1 eV lower in 2 of 27 (by 4 to 5%), and to such a deeper minimum in 1 of 28 (by 7% of its binding). Cells about twice as large moved 10 barriers by 0.05 eV on average (1.5% of their mean, but 45% of the smallest), and their binding energies by up to 7%, though the cases that depend most on the k-mesh weren't among them. In 4 cases VASP, on the same structures, differed by up to 0.02 eV in the barrier (at most 8%) and up to 0.13 eV in the binding energy (29% of that one).", "definitions": "A minimum counts if the guest has pulled none of the sheet's atoms from its place and lies within 3.2 Å of the defect's axis, or else only where no other was found. A landing is the lowest such one that an atom dropped from that side relaxed into, which can lie within the sheet, or at which the proposed paths stopped at over 2.1 Å from the middle on that side, if the way from there has the same top. A barrier is the path's top over that landing, so it leaves out the energy to get away again afterwards. The binding energy is the free atom's and the empty sheet's, less that of the deepest minimum that counts, which needn't lie on the path. A height is over the sheet's middle plane, as that lies about the atom. The solid metal is tetragonal In.", "empty_sheet": {"cell": "Mo26S51", "unstrained_lattice_constant_A": 3.172, "faces_are_alike": false, "widest_straight_channel_radius_to_the_nuclei_A": 1.73, "cell_moment_muB": {"r²SCAN+rVV10": 0.0, "HSE06+rVV10": 0.0, "rev-vdW-DF2": 0.0, "RPBE": 0.0}, "highest_filled_and_lowest_empty_level_from_the_upper_vacuum_eV": {"r²SCAN+rVV10": [-5.88, -4.88], "HSE06+rVV10": [-6.18, -4.74]}, "about": "This is the lowest form that was found from starts near the plain cut. One whose atoms have hopped to other sites could be lower.", "largest_move_as_the_opening_relaxed_A": 2.43, "rebuilt": "Its lowest form that was found, which is used here, has moved one S from a height of -1.6 to 0.8 Å."}, "free_atom_moment_muB": {"r²SCAN+rVV10": 1.0, "HSE06+rVV10": 1.0, "rev-vdW-DF2": 1.0, "RPBE": 1.0}, "outcome": "In r²SCAN+rVV10 the opening holds the atom 1.2 eV more tightly than the perfect sheet does, so getting away costs more than passing.", "energies": {"barrier_from_above_eV": {"r²SCAN+rVV10": 0.57, "HSE06+rVV10": 0.54, "rev-vdW-DF2": 0.78, "RPBE": 0.84}, "barrier_from_below_eV": {"r²SCAN+rVV10": 0.56, "HSE06+rVV10": 0.51, "rev-vdW-DF2": 0.78, "RPBE": 0.82}, "binding_energy_eV": {"r²SCAN+rVV10": 2.65, "HSE06+rVV10": 2.79, "rev-vdW-DF2": 2.53, "RPBE": 1.91}, "top_over_the_free_atom_eV": {"r²SCAN+rVV10": -2.08, "HSE06+rVV10": -2.25, "rev-vdW-DF2": -1.75, "RPBE": -1.07}, "deepest_minimum_over_the_solid_metal_eV": {"r²SCAN+rVV10": -0.01}, "top_over_the_solid_metal_eV": {"r²SCAN+rVV10": 0.56}, "deepest_minimum_over_an_adatom_on_the_perfect_sheet_eV": {"r²SCAN+rVV10": -1.25, "HSE06+rVV10": -1.3, "rev-vdW-DF2": -1.26, "RPBE": -1.24}, "top_over_an_adatom_on_the_perfect_sheet_eV": {"r²SCAN+rVV10": -0.68, "HSE06+rVV10": -0.76, "rev-vdW-DF2": -0.48, "RPBE": -0.4}}, "agreement": {"barrier_from_above": "The 4 functionals span 0.30 eV (53% of r²SCAN+rVV10's value), and agree on the sign.", "binding_energy": "The 4 functionals span 0.88 eV (33% of r²SCAN+rVV10's value), and agree on the sign.", "top_over_the_free_atom": "The 4 functionals span 1.18 eV (57% of r²SCAN+rVV10's value), and agree on the sign."}, "rates": {"about": "log₁₀ of the passages a second of an atom at the upper landing, by Arrhenius's law with an assumed, and not calculated, attempt frequency of 10¹³ per second. It leaves out getting away on the far side, and the atom's leaving by easier ways.", "at_100_C": {"r²SCAN+rVV10": 5.3, "HSE06+rVV10": 5.7, "rev-vdW-DF2": 2.5, "RPBE": 1.7, "spread_in_decades": 4.1}, "at_400_C": {"r²SCAN+rVV10": 8.7, "HSE06+rVV10": 9.0, "rev-vdW-DF2": 7.2, "RPBE": 6.7, "spread_in_decades": 2.2}}, "landing_from_above": {"height_A": 2.72, "nearest_neighbours_A": {"S": [3.12, 3.12], "Mo": [3.24, 3.39]}, "guest_hirshfeld_moment_muB": 0.05, "guest_bader_charge_e": 0.57, "largest_move_of_a_sheet_atom_A": 0.41, "cell_moment_muB": {"r²SCAN+rVV10": 1.0, "HSE06+rVV10": 1.0, "rev-vdW-DF2": 1.0, "RPBE": 1.0}, "highest_filled_and_lowest_empty_level_from_the_upper_vacuum_eV": {"r²SCAN+rVV10": [-5.36, -4.9], "HSE06+rVV10": [-5.69, -4.71]}}, "landing_from_below": {"height_A": -2.97, "nearest_neighbours_A": {"S": [3.0, 3.01], "Mo": [3.4, 3.4]}, "guest_hirshfeld_moment_muB": 0.07, "guest_bader_charge_e": 0.58, "largest_move_of_a_sheet_atom_A": 0.38, "cell_moment_muB": {"r²SCAN+rVV10": 1.0, "HSE06+rVV10": 1.0, "rev-vdW-DF2": 1.0, "RPBE": 1.0}, "highest_filled_and_lowest_empty_level_from_the_upper_vacuum_eV": {"r²SCAN+rVV10": [-5.53, -5.17], "HSE06+rVV10": [-5.82, -4.99]}}, "top_of_the_path": {"height_A": -0.5, "nearest_neighbours_A": {"S": [2.46, 2.47, 2.48], "Mo": [2.81, 2.95, 3.15]}, "guest_hirshfeld_moment_muB": 0.05, "guest_bader_charge_e": 0.8, "largest_move_of_a_sheet_atom_A": 0.88, "cell_moment_muB": {"r²SCAN+rVV10": 1.0, "HSE06+rVV10": 1.0, "rev-vdW-DF2": 1.0, "RPBE": 1.0}, "highest_filled_and_lowest_empty_level_from_the_upper_vacuum_eV": {"r²SCAN+rVV10": [-5.88, -5.41], "HSE06+rVV10": [-6.15, -5.29]}, "energy_of_bending_the_sheet_alone_eV": 2.04}, "path": {"about": "From above to below, in r²SCAN+rVV10, without the finer mesh. Energies count from the landing from above, and the images' include the smearing's entropy.", "steps": [{"minimum_eV": 0.0, "height_A": 2.72, "nearest_neighbours_A": {"S": [3.12, 3.12], "Mo": [3.24, 3.39]}}, {"hop": "climbed", "top_eV": 0.48, "images_height_A": [2.72, 2.24, 1.55, 1.09, 0.83, 0.72], "images_eV": [0.0, 0.17, 0.48, 0.31, 0.18, 0.16], "images_cell_moment_muB": [1.0, 1.0, 1.0, 1.0, 1.0, 1.0]}, {"minimum_eV": 0.16, "height_A": 0.72, "nearest_neighbours_A": {"S": [2.45], "Mo": [2.76, 2.9]}}, {"hop": "climbed", "top_eV": 0.59, "images_height_A": [0.72, 0.55, 0.03, -0.5, -1.12, -1.62], "images_eV": [0.16, 0.18, 0.35, 0.59, 0.41, 0.28], "images_cell_moment_muB": [1.0, 1.0, 1.0, 1.0, 1.0, 1.0]}, {"minimum_eV": 0.28, "height_A": -1.62, "nearest_neighbours_A": {"S": [2.47, 2.48], "Mo": [2.86, 2.86]}}, {"hop": "climbed", "top_eV": 0.34, "images_height_A": [-1.62, -1.79, -2.06, -2.5, -2.97], "images_eV": [0.28, 0.29, 0.34, 0.15, 0.0], "images_cell_moment_muB": [1.0, 1.0, 1.0, 1.0, 1.0]}, {"minimum_eV": 0.0, "height_A": -2.97, "nearest_neighbours_A": {"S": [3.0, 3.01], "Mo": [3.4, 3.4]}}], "crosses_this_far_from_the_axis_A": 0.4}, "structures": {"about": "Cartesian positions in Å, from r²SCAN+rVV10, of the guest and of 24 of the sheet's atoms about its way.", "cell": [[14.276, 8.242, 0.0], [-14.276, 8.242, 0.0], [0.0, 0.0, 17.0]], "empty": ["Mo 3.17 0.05 -0.02", "S 4.70 -0.86 1.54", "S 4.72 -0.91 -1.57", "S -3.02 1.74 1.44", "S -3.20 1.85 -1.69", "S 1.18 -0.68 0.83", "Mo -1.60 2.76 -0.19", "S 0.07 1.60 -1.20", "S -1.56 4.50 1.46", "S -1.61 4.60 -1.66", "Mo 1.65 2.79 -0.08", "S 3.13 1.86 1.53", "S 3.20 1.80 -1.61", "S 1.57 4.56 1.51", "S 1.64 4.57 -1.62", "Mo -1.59 -2.82 -0.08", "S -0.04 -3.64 1.53", "S 0.04 -3.67 -1.61", "Mo 1.54 -2.77 -0.02", "S 3.09 -3.64 1.54", "S 3.15 -3.63 -1.57", "S -4.68 -0.89 1.46", "Mo -3.19 0.00 -0.19", "S -1.35 -0.86 -1.20"], "landing_from_above": ["In 0.15 2.01 2.63", "Mo 3.17 -0.02 0.00", "S 4.72 -0.88 1.56", "S 4.72 -0.94 -1.57", "S -2.96 1.74 1.43", "S -3.16 1.83 -1.69", "S 1.19 -0.66 0.93", "Mo -1.52 2.78 -0.22", "S 0.05 1.77 -1.57", "S -1.53 4.52 1.45", "S -1.61 4.62 -1.67", "Mo 1.55 2.80 -0.18", "S 3.04 1.86 1.48", "S 3.17 1.75 -1.62", "S 1.54 4.55 1.47", "S 1.62 4.62 -1.66", "Mo -1.58 -2.81 -0.05", "S -0.04 -3.65 1.56", "S 0.04 -3.66 -1.59", "Mo 1.53 -2.75 0.01", "S 3.10 -3.65 1.55", "S 3.14 -3.62 -1.55", "S -4.68 -0.91 1.48", "Mo -3.17 -0.03 -0.17", "S -1.26 -0.80 -1.07"], "landing_from_below": ["In 1.27 -0.73 -2.72", "Mo 3.14 -0.02 0.02", "S 4.72 -0.88 1.55", "S 4.70 -0.93 -1.56", "S -3.02 1.74 1.44", "S -3.20 1.85 -1.71", "S 1.28 -0.74 1.18", "Mo -1.60 2.74 -0.20", "S 0.09 1.58 -1.22", "S -1.56 4.49 1.45", "S -1.61 4.59 -1.67", "Mo 1.63 2.80 -0.08", "S 3.11 1.86 1.53", "S 3.17 1.75 -1.59", "S 1.56 4.57 1.51", "S 1.63 4.57 -1.63", "Mo -1.61 -2.81 -0.08", "S -0.06 -3.62 1.53", "S 0.07 -3.62 -1.59", "Mo 1.58 -2.71 0.02", "S 3.12 -3.65 1.55", "S 3.16 -3.61 -1.56", "S -4.67 -0.89 1.45", "Mo -3.18 0.02 -0.20", "S -1.33 -0.87 -1.23"], "top_of_the_path": ["In 0.38 0.12 -0.47", "Mo 3.15 0.00 0.03", "S 4.70 -0.87 1.61", "S 4.69 -0.94 -1.53", "S -2.97 1.76 1.38", "S -3.21 1.84 -1.72", "S 1.39 -0.89 1.56", "Mo -1.55 2.77 -0.28", "S 0.02 2.07 -1.94", "S -1.52 4.47 1.41", "S -1.63 4.65 -1.71", "Mo 1.59 2.80 -0.19", "S 3.07 1.88 1.49", "S 3.21 1.76 -1.61", "S 1.54 4.53 1.44", "S 1.65 4.62 -1.69", "Mo -1.61 -2.82 -0.08", "S -0.07 -3.65 1.55", "S 0.08 -3.65 -1.56", "Mo 1.58 -2.74 0.07", "S 3.13 -3.67 1.60", "S 3.16 -3.60 -1.52", "S -4.65 -0.90 1.46", "Mo -3.17 -0.01 -0.20", "S -1.53 -0.99 -1.55"]}, "run_times": ["relaxation with r²SCAN+rVV10 in our DFT code (3 atoms): 6 s on 8 vCPUs (AMD EPYC).", "starting structures, relaxed by the learned potential PET-MAD-S 1.6 (77 atoms): 66 s on 4 vCPUs (AMD EPYC).", "r²SCAN+rVV10 relaxations in our DFT code, with searches for lower electronic states, 36 runs (77 to 78 atoms): 94 to 564 s each on 16 vCPUs (AMD EPYC, AMD EPYC 9755, Intel Xeon).", "a search for resting places and paths, by the learned potential PET-MAD-S 1.6 (78 atoms): 553 s on 8 vCPUs (AMD EPYC).", "r²SCAN+rVV10 climbing elastic band in our DFT code, with a search for lower electronic states at its top, 3 runs (78 atoms): 1,086 to 1,361 s each on 16 vCPUs (AMD EPYC, Intel Xeon).", "single points in our DFT code, with searches for lower electronic states, by r²SCAN+rVV10, rev-vdW-DF2, RPBE, 5 runs (1 to 78 atoms): 237 to 1,201 s each on 16 vCPUs (AMD EPYC, Intel Xeon).", "HSE06+rVV10 single point in our DFT code, started from r²SCAN+rVV10's, with searches for lower electronic states, 4 runs (77 to 78 atoms): 81 to 110 s each on one H200.", "single points in our DFT code, with searches for lower electronic states, by r²SCAN+rVV10 (77 atoms): 401 s on 16 vCPUs (AMD EPYC).", "HSE06+rVV10 single point in our DFT code, started from r²SCAN+rVV10's, with searches for lower electronic states (1 atoms): 30 s on one H100.", "r²SCAN+rVV10 relaxation of the solid metal in our DFT code (1 atoms): 17 s on 8 vCPUs (AMD EPYC)."]}